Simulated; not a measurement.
{"title": "On β-PbF₂(111), one Pb atom takes 2 H in exchange for the surface's halide", "sort": "ligand exchange", "process": "A model of a step in thermal atomic layer etching. Materials and reagents are varied systematically, so this pair needn't be a known or workable etch.", "surface": "β-PbF₂(111). The reacting atom is one of the top Pb atoms, chosen for its low coordination. It starts with 7 F as neighbours, of which no F is terminal.", "notation": "Each energy is that of its equation's right side less the left, so it's negative where energy is released. What isn't in square brackets is a gas.", "series": [{"series": "On fluorides and fluorinated surfaces, a metal atom takes 2 H in exchange for the surface's halide", "what_changes": "the surface", "here": "β-PbF₂(111)"}, {"series": "On the (111) face of a fluorite difluoride, a metal atom takes 2 H in exchange for the surface's halide", "what_changes": "the compound", "here": "PbF₂"}, {"series": "On β-PbF₂(111), one Pb atom takes 2 of an anionic ligand in exchange for the surface's halide", "what_changes": "the ligand", "here": "H"}, {"series": "On β-PbF₂(111), one Pb atom takes one H after another", "what_changes": "their number", "here": 2}, {"series": "On fluorides and fluorinated surfaces, a metal atom takes as many H as its valence", "what_changes": "the surface", "here": "β-PbF₂(111)"}], "method": {"slab": "The slab was cut from the crystal, at r²SCAN+rVV10's lattice, as a stoichiometric and nonpolar one whose ending the learned potential PET-MAD chose. Both its sides were relaxed in r²SCAN+rVV10 before its lowest atoms were held. For this record DFT relaxed all but the 18 held atoms of the slab's 81 (Pb₂₇F₅₄), in a periodic cell of 12.50 by 12.50 Å at 60° (1.35 nm²) that is 27.5 Å high.", "dft": "Plane-wave PAW DFT in our DFT code, with a cutoff of 570 eV (around which the plane waves fade out), the Γ point alone, Gaussian smearing of 0.02 eV and a dipole correction. Each gas is one molecule in a box, at the same cutoff. Structures were converged on r²SCAN+rVV10's own forces, to 0.03 eV/Å unless a doubt says otherwise, by our optimiser, in which a learned potential only chooses the next point. Each energy is then a single point with a search for lower electronic states, magnetic ones included. The values in HSE06-D3(BJ), rev-vdW-DF2, RPBE and ωB97M-V are such single points on r²SCAN+rVV10's structures, and not those methods' own minima or saddles. RPBE has no dispersion term, so can put a state that dispersion binds, as it does a large adsorbed molecule, far too high.", "search": "Each changed surface was searched with the potential PET-MAD-S 1.6, learned from r²SCAN without spin, with D3(BJ) added, in 144 to 528 relaxations from random starts, short hot dynamics, ligands placed anew and hops of anions. Only forms in which every ligand is whole and bonded to the reacting atom, and no other metal atom has moved by over 1.6 Å, were counted. Those counts include a deeper search, from new starts and with more moves of anions, for the surface with 2 H on its Pb atom and 2 F fewer and the surface without its Pb atom and 2 F. The vacancy was also searched without the limit on moves, which gained 0.1 eV at most. More starts were then made from these states' forms and their relatives' (with other ligands, or more or fewer, on this slab or a like one), and most were first relaxed and ranked with a second learned potential. Such a start led DFT to the given form of [the surface with 1 H on its Pb atom and 1 F fewer]. This record's counts and times leave out that ranking, and the starts that weren't kept. Molecules' shapes and spins were searched with the learned potential OrbMol-v2. DFT relaxed the lowest one or few of each, and its own lowest is given. A lower form may exist.", "crystal": "The bulk crystal is PbF₂ in the space group Fm-3m, relaxed in r²SCAN+rVV10, with a 6×6×6 mesh of k-points."}, "known_errors": ["This sort missed our check against the temperatures at which chlorosilanes and TiCl₄ begin to etch fluoride powders, which tests only an order. Over 17 cases, the energy of an atom's whole removal from one flat face in r²SCAN+rVV10 put 28 of 38 like pairs (74%) in the measured order, where the mark was 75% and chance gives 50%. Those cases rest on seven slabs, and no other ligand or sort of surface was tested.", "A search with twice the effort and another seed led DFT to a form of one of the changed surfaces over 0.1 eV lower in 11 of 46 repeated cases (by up to 1.33 eV). Those repeats were made without any deeper search. On halides, slabs with 1.5 to 2.1 times the atoms changed 12 cases' energies by 0.076 eV on average (2.1% of their mean size), and by at most 0.22. VASP, on the same structures and where it found the same total moments, changed 26 cases' energies by 0.035 eV on average (1.3% of their mean size), and by at most 0.18. A finer k-mesh changed 24 cases' energies by 0.007 eV on average (0.2% of their mean size), and by at most 0.08.", "With two or more ligands on the atom, one search alone can miss a far lower form. ", "Molecules and crystals passed our check of the changes between like cases, against measured or tabulated enthalpies, which include the vibrations that these energies lack. r²SCAN+rVV10's mean errors, with their shares of the enthalpies' mean size, were 0.17 eV (5%) for 19 sublimations of halides, 0.10 eV (9%) for 13 gaseous dimers and adducts, 0.31 eV (33%) for 9 gas reactions that each exchange two to four F for Cl (half of it from InF₃ alone) and 0.33 eV (35%) for 4 reactions that form gaseous acetylacetonates. In the first two groups its values mostly lie above the enthalpies. On r²SCAN+rVV10's structures the four shares were 4, 8, 50 and 52% in HSE06-D3(BJ); 11, 10, 39 and 46% in rev-vdW-DF2; 43, 42, 41 and 53% in RPBE; 4, 5, 35 and 24% in ωB97M-V.", "Energies are electronic ones, extrapolated to no smearing, with no zero-point, thermal or entropy terms and no spin–orbit coupling. They hold for this slab and coverage, and the slab's size wasn't varied for this case.", "These are differences between minima. No barrier was calculated, nor any decomposition of the ligands, and each gas is the one written molecule, though some would condense or form larger ones."], "doubts": ["Some of these results are doubtful; see the notes after them."], "values": [{"quantity": "energy to take up the last ligand from its acid", "definition": "[the surface with 1 H on its Pb atom and 1 F fewer] + H₂ → [the surface with 2 H on its Pb atom and 2 F fewer] + HF", "eV": {"r²SCAN+rVV10": 1.71, "HSE06-D3(BJ)": 1.41, "rev-vdW-DF2": 1.63, "RPBE": 1.41, "ωB97M-V": 1.65}, "agreement": "The 4 methods with dispersion agree on the sign, and span 0.30 eV, or 18% of r²SCAN+rVV10's value. RPBE, without dispersion, has the same sign as r²SCAN+rVV10."}, {"quantity": "energy for the atom to leave with its ligands", "definition": "[the surface with 2 H on its Pb atom and 2 F fewer] → [the surface without its Pb atom and 2 F] + PbH₂", "eV": {"r²SCAN+rVV10": 1.77, "HSE06-D3(BJ)": 1.97, "rev-vdW-DF2": 1.88, "RPBE": 1.26, "ωB97M-V": 1.62}, "agreement": "The 4 methods with dispersion agree on the sign, and span 0.35 eV, or 20% of r²SCAN+rVV10's value. RPBE, without dispersion, has the same sign as r²SCAN+rVV10."}, {"quantity": "energy for the atom to leave as its plain halide", "definition": "[the starting surface] → [the surface without its Pb atom and 2 F] + PbF₂", "eV": {"r²SCAN+rVV10": 2.88, "HSE06-D3(BJ)": 3.24, "rev-vdW-DF2": 3.33, "RPBE": 2.96, "ωB97M-V": 2.92}, "agreement": "The 4 methods with dispersion agree on the sign, and span 0.45 eV, or 16% of r²SCAN+rVV10's value. RPBE, without dispersion, has the same sign as r²SCAN+rVV10."}, {"quantity": "energy of the whole removal from this site", "definition": "[the starting surface] + 2 H₂ → [the surface without its Pb atom and 2 F] + PbH₂ + 2 HF", "eV": {"r²SCAN+rVV10": 5.03, "HSE06-D3(BJ)": 4.98, "rev-vdW-DF2": 5.53, "RPBE": 5.03, "ωB97M-V": 4.8}, "agreement": "The 4 methods with dispersion agree on the sign, and span 0.73 eV, or 15% of r²SCAN+rVV10's value. RPBE, without dispersion, has the same sign as r²SCAN+rVV10."}, {"quantity": "energy of the whole removal from the bulk crystal", "definition": "[one Pb atom's share of the bulk crystal] + 2 H₂ → PbH₂ + 2 HF", "eV": {"r²SCAN+rVV10": 4.76, "HSE06-D3(BJ)": 4.23, "rev-vdW-DF2": 4.51, "RPBE": 3.49, "ωB97M-V": 4.43}, "agreement": "The 4 methods with dispersion agree on the sign, and span 0.53 eV, or 11% of r²SCAN+rVV10's value. RPBE, without dispersion, has the same sign as r²SCAN+rVV10."}, {"quantity": "energy to take up the last ligand from another reagent", "definition": "[the surface with 1 H on its Pb atom and 1 F fewer] + SiH₄ → [the surface with 2 H on its Pb atom and 2 F fewer] + SiH₃F", "eV": {"r²SCAN+rVV10": 0.56, "HSE06-D3(BJ)": 0.41, "rev-vdW-DF2": 0.53, "RPBE": 0.43, "ωB97M-V": 0.55}, "agreement": "The 4 methods with dispersion agree on the sign, and span 0.15 eV, or 27% of r²SCAN+rVV10's value. RPBE, without dispersion, has the same sign as r²SCAN+rVV10."}, {"quantity": "energy of the whole removal from this site by that reagent", "definition": "[the starting surface] + 2 SiH₄ → [the surface without its Pb atom and 2 F] + PbH₂ + 2 SiH₃F", "eV": {"r²SCAN+rVV10": 2.71, "HSE06-D3(BJ)": 2.98, "rev-vdW-DF2": 3.33, "RPBE": 3.08, "ωB97M-V": 2.59}, "agreement": "The 4 methods with dispersion agree on the sign, and span 0.74 eV, or 27% of r²SCAN+rVV10's value. RPBE, without dispersion, has the same sign as r²SCAN+rVV10."}], "notes": ["With 1 H, 1 H lies under the surface, and no way there was calculated. So that state's energy isn't that of binding on top.", "With 1 H, 1 of the surface's own F has gone to a new site, and that state's energy includes this, on which the methods can differ much.", "In the search for the surface with 2 H on its Pb atom and 2 F fewer, the learned potential met a form 1.45 eV below its own lowest, in which a ligand broke up or bonded to another atom than a metal's, and which DFT didn't calculate. That form was passed over, so the state may be metastable.", "With 2 H, 1 H lies under the surface, and no way there was calculated. So that state's energy isn't that of binding on top.", "With 2 H, 2 of the surface's own F have gone to new sites, and that state's energy includes this, on which the methods can differ much."], "states": {"about": "All of these are r²SCAN+rVV10's, unless a key names another method. An atom's number is its place in the cell, and a bonded neighbour is any atom within about 1.3 times the sum of the covalent radii. A slab's gap and edges are those of the whole thin slab at its k-points, surface states and underside included, so they aren't the material's own. Where a molecule has no bound empty level, its LUMO is a state of its box. The dipole is the whole cell's, and is positive where its positive end is on top. Numbers differ from state to state. Positions are those of the reacting atom, its ligands and their bonded neighbours, or of the atoms around a vacancy, with the vacuum along +z.", "each": [{"state": "the starting surface", "formula": "Pb₂₇F₅₄", "bonded_neighbours_Å": {"Pb26": "F46 2.46, F64 2.48, F66 2.49, F72 2.50, F51 2.57, F37 2.57, F59 2.57"}, "bonds_that_tie_it_to_the_surface_Å": {"Pb26": [2.46, 2.48, 2.49, 2.5, 2.57, 2.57, 2.57]}, "bader_charges_e": {"Pb26": 1.61}, "gap_eV": {"r²SCAN+rVV10": 4.77, "HSE06-D3(BJ)": 5.63}, "band_edges_from_the_vacuum_eV": {"r²SCAN+rVV10": {"highest_filled": -6.68, "lowest_empty": -1.91}, "HSE06-D3(BJ)": {"highest_filled": -7.22, "lowest_empty": -1.59}}, "dipole_e_Å": 0.02, "positions_Å": "Pb26 4.16 7.22 13.39; F37 2.08 8.42 12.50; F46 4.16 7.21 10.93; F51 6.25 8.42 12.49; F59 4.17 4.81 12.49; F64 4.16 9.62 14.04; F66 2.08 6.01 14.03; F72 6.25 6.01 14.04"}, {"state": "the surface with 1 H on its Pb atom and 1 F fewer", "formula": "Pb₂₇HF₅₃", "other_starts_relaxed_by_dft_lie_higher_by_eV": [0.15, 0.39, 0.39, 0.41], "bonded_neighbours_Å": {"Pb26": "H81 2.00, F59 2.36, F65 2.44, F71 2.45, F51 2.53"}, "bonds_that_tie_it_to_the_surface_Å": {"Pb26": [2.36, 2.44, 2.45, 2.53]}, "ligands'_bonds_to_metal_atoms_Å": ["H: H81–Pb19 2.23, H81–Pb26 2.00"], "rise_from_its_starting_place_Å": -0.06, "bader_charges_e": {"Pb26": 1.38, "H81": -0.45}, "gap_eV": {"r²SCAN+rVV10": 4.42, "HSE06-D3(BJ)": 4.99}, "dipole_e_Å": 0.21}, {"state": "the surface with 2 H on its Pb atom and 2 F fewer", "formula": "Pb₂₇H₂F₅₂", "other_starts_relaxed_by_dft_lie_higher_by_eV": [0.01, 0.52, 0.52], "bonded_neighbours_Å": {"Pb26": "H81 1.97, H80 2.08, F65 2.36, F51 2.51"}, "bonds_that_tie_it_to_the_surface_Å": {"Pb26": [2.36, 2.51]}, "ligands'_bonds_to_metal_atoms_Å": ["H: H80–Pb26 2.08", "H: H81–Pb26 1.97"], "rise_from_its_starting_place_Å": 0.14, "bader_charges_e": {"Pb26": 1.16, "H80": -0.49, "H81": -0.44, "sum over the ligands": -0.93}, "gap_eV": {"r²SCAN+rVV10": 3.89, "HSE06-D3(BJ)": 4.46}, "band_edges_from_the_vacuum_eV": {"r²SCAN+rVV10": {"highest_filled": -5.72, "lowest_empty": -1.83}, "HSE06-D3(BJ)": {"highest_filled": -6.02, "lowest_empty": -1.57}}, "dipole_e_Å": 0.25, "positions_Å": "Pb26 4.60 6.78 13.53; F51 6.26 8.36 12.51; F65 4.07 4.66 14.41; H80 6.42 6.26 14.39; H81 5.45 5.61 12.20"}, {"state": "H₂", "formula": "H₂", "bonded_neighbours_Å": {"H1": "H2 0.74"}, "bader_charges_e": {"H1": 0.0, "H2": 0.0}}, {"state": "HF", "formula": "HF", "bonded_neighbours_Å": {"H1": "F2 0.92"}, "bader_charges_e": {"H1": 0.72, "F2": -0.72}}, {"state": "the surface without its Pb atom and 2 F", "formula": "Pb₂₆F₅₂", "other_starts_relaxed_by_dft_lie_higher_by_eV": [0.0, 0.25, 0.3, 0.65], "bonded_neighbours_Å": {"F50": "Pb20 2.33, Pb26 2.54, Pb12 2.54", "F45": "Pb12 2.37, Pb16 2.39, Pb5 2.52", "F58": "Pb25 2.28, Pb16 2.54, Pb19 2.54", "F63": "Pb26 2.42, Pb24 2.44", "Pb12": "F45 2.37, F35 2.44, F46 2.49, F50 2.54, F53 2.55, F48 2.58", "Pb26": "F53 2.32, F63 2.42, F42 2.43, F28 2.47, F50 2.54", "Pb16": "F45 2.39, F47 2.47, F58 2.54, F33 2.54, F48 2.55, F57 2.61", "Pb19": "F60 2.29, F57 2.37, F69 2.42, F62 2.50, F67 2.51, F58 2.54"}, "gap_eV": {"r²SCAN+rVV10": 4.49, "HSE06-D3(BJ)": 5.12}, "dipole_e_Å": 0.52, "positions_Å": "Pb12 6.17 8.35 10.04; Pb16 4.12 4.87 10.03; Pb19 6.11 3.58 13.36; Pb26 6.07 10.81 13.14; F45 4.17 7.19 10.60; F50 6.45 8.37 12.56; F58 3.92 4.55 12.54; F63 3.94 10.31 12.09"}, {"state": "PbH₂", "formula": "PbH₂", "bonded_neighbours_Å": {"Pb1": "H2 1.85, H3 1.85"}, "bader_charges_e": {"Pb1": 0.74, "H2": -0.37, "H3": -0.37}, "homo_lumo_gap_eV": {"r²SCAN+rVV10": 2.65, "HSE06-D3(BJ)": 3.17}, "positions_Å": "Pb1 8.49 7.71 8.62; H2 8.08 9.26 7.72; H3 7.52 6.74 7.38"}, {"state": "PbF₂", "formula": "PbF₂", "bonded_neighbours_Å": {"Pb1": "F2 2.04, F3 2.04"}, "bader_charges_e": {"Pb1": 1.42, "F3": -0.71}}, {"state": "SiH₄", "formula": "SiH₄", "bonded_neighbours_Å": {"Si1": "H2 1.48, H4 1.48, H3 1.48, H5 1.48"}, "bader_charges_e": {"Si1": 2.77, "H5": -0.69}}, {"state": "SiH₃F", "formula": "SiH₃F", "bonded_neighbours_Å": {"Si1": "H3 1.48, H2 1.48, H4 1.48, F5 1.60"}, "bader_charges_e": {"Si1": 2.96, "H4": -0.7, "F5": -0.87}}]}, "notes_on_the_results": {"doubts": ["With a first anionic ligand this site rebuilds locally, which in three cases gained only 0.1 to 0.2 eV in r²SCAN+rVV10. The other methods probably differ mostly over that, and not over the exchange. The vacancy rebuilds likewise.", "Against the bulk crystal the vacancy costs 0.27 eV in r²SCAN+rVV10 but 0.74 in HSE06-D3(BJ), so its form may be peculiar to the former."]}, "run_times": ["r²SCAN+rVV10 relaxation in our DFT code, with the learned potential PET-MAD choosing the steps, 19 runs (78 to 81 atoms): 27 to 134 s each on 16 vCPUs (AMD EPYC, AMD EPYC 9755, Intel Xeon).", "r²SCAN+rVV10 single point in our DFT code, with a search for lower electronic states, 19 runs (78 to 81 atoms): 44 to 144 s each on 16 vCPUs (AMD EPYC, AMD EPYC 9755, Intel Xeon).", "search for low forms with the learned potential PET-MAD and D3(BJ), 7 runs (78 to 81 atoms): 880 to 4,477 s each on 16 vCPUs (AMD EPYC, Intel Xeon).", "search for low forms with the learned potential PET-MAD and D3(BJ) (81 atoms): 1,565 s on 32 vCPUs (AMD EPYC).", "rev-vdW-DF2 single point in our DFT code, with a search for lower electronic states, 5 runs (78 to 81 atoms): 28 to 82 s each on 16 vCPUs (AMD EPYC, AMD EPYC 9755, Intel Xeon).", "RPBE single point in our DFT code, with a search for lower electronic states, 5 runs (78 to 81 atoms): 20 to 96 s each on 16 vCPUs (AMD EPYC, AMD EPYC 9755, Intel Xeon).", "HSE06-D3(BJ) single point in our DFT code, with a search for lower electronic states (81 atoms): 15 s on one H200.", "ωB97M-V single point in our DFT code, with a search for lower electronic states (81 atoms): 24 s on one H200.", "HSE06-D3(BJ) single point in our DFT code, with a search for lower electronic states, 2 runs (81 atoms): 13 to 14 s each on one H100.", "ωB97M-V single point in our DFT code, with a search for lower electronic states, 2 runs (81 atoms): 29 to 38 s each on one H100.", "search for a molecule's low forms with the learned potential OrbMol-v2, 6 runs (2 to 5 atoms): 13 to 17 s each on 8 vCPUs (AMD EPYC).", "r²SCAN+rVV10 relaxation of a molecule in our DFT code, with the learned potential OrbMol-v2 choosing the steps, 6 runs (2 to 5 atoms): 10 to 37 s each on 16 vCPUs (AMD EPYC, Intel Xeon).", "r²SCAN+rVV10 single point of a molecule in our DFT code, with a search for lower electronic states, 6 runs (2 to 5 atoms): 32 to 190 s each on 8 vCPUs (AMD EPYC, Intel Xeon).", "rev-vdW-DF2 single point of a molecule in our DFT code, with a search for lower electronic states, 6 runs (2 to 5 atoms): 16 to 45 s each on 8 vCPUs (AMD EPYC, Intel Xeon).", "RPBE single point of a molecule in our DFT code, with a search for lower electronic states, 6 runs (2 to 5 atoms): 8 to 24 s each on 8 vCPUs (AMD EPYC, Intel Xeon).", "HSE06-D3(BJ) single point of a molecule in our DFT code, with a search for lower electronic states, 6 runs (2 to 5 atoms): 19 to 150 s each on 8 vCPUs (AMD EPYC, Intel Xeon).", "ωB97M-V single point of a molecule in our DFT code, with a search for lower electronic states, 6 runs (2 to 5 atoms): 59 to 396 s each on 8 vCPUs (AMD EPYC, Intel Xeon).", "HSE06-D3(BJ) single point in our DFT code, with a search for lower electronic states, 2 runs (78 atoms): 215 to 240 s each on 16 vCPUs (AMD EPYC, Intel Xeon).", "ωB97M-V single point in our DFT code, with a search for lower electronic states, 2 runs (78 atoms): 527 to 696 s each on 16 vCPUs (AMD EPYC).", "r²SCAN+rVV10 single point of the bulk crystal in our DFT code, with a search for lower electronic states (3 atoms): 4 s on 16 vCPUs (AMD EPYC).", "rev-vdW-DF2 single point of the bulk crystal in our DFT code, with a search for lower electronic states (3 atoms): 3 s on 16 vCPUs (AMD EPYC).", "RPBE single point of the bulk crystal in our DFT code, with a search for lower electronic states (3 atoms): 3 s on 16 vCPUs (AMD EPYC).", "HSE06-D3(BJ) single point of the bulk crystal in our DFT code, with a search for lower electronic states (3 atoms): 36 s on 16 vCPUs (AMD EPYC).", "ωB97M-V single point of the bulk crystal in our DFT code, with a search for lower electronic states (3 atoms): 15 s on one H200."]}